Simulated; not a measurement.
{"formula": "LiGdTe2", "space_group": "R-3m", "property": "magnetic ground state among collinear orders", "method": {"name": "r²SCAN+rVV10", "program": "dft", "known_error": "On compounds whose moments are Gd's in our tests, it told rightly whether a magnet has a net moment or is an antiferromagnet in 74 of 88, and gave a net moment to 14 of the 68 antiferromagnets. Its competing phases and elements may have used any of our builds. Put on one zero, their energies agreed within 0.13 meV per atom in nine of ten, but about one magnetic run in fifty ended in another state."}, "notes": ["The moments are spins alone, and a site's is that within a sphere whose radius is about 0.4 of its atom's shortest bond.", "The values with spin–orbit coupling rest on a further run, with no atom moved and the spins started along c. All the others leave it out.", "The gap in r²SCAN+rVV10 is typically 20 to 30% too narrow, by our tests.", "With spin–orbit coupling a gap in r²SCAN+rVV10 is usually too narrow, so it needn't be nearer the real one than the gap without.", "The nearest spins form triangles, whose three spins can't all be opposed. So a non-collinear order, which this search leaves out, may be lower."], "caution": "Some of these results are doubtful; see the notes after them.", "values": {"magnetic_order": "antiferromagnetic", "kind_of_order_is_decided_in_this_method": true, "net_moment_μB_per_formula_unit": 0.0, "site_moments_μB": {"Gd": [7.03, -7.03]}, "with_spin_orbit": {"sizes_of_spin_moments_μB": {"Gd": 7.0}}, "without_it_on_the_same_k_points": {"sizes_of_spin_moments_μB": {"Gd": 7.02}}, "list_of_orders": [{"order": "the ground state's order (spins opposed in 2/3 of the Gd–Gd pairs at 4.36 Å and 1/3 at 7.46 Å)", "energy_meV_per_magnetic_atom": -1.2}, {"order": "spins opposed in 2/3 of the Gd–Gd pairs at 4.36 Å and 2/3 at 7.46 Å", "energy_meV_per_magnetic_atom": -1.2}, {"order": "spins opposed in none of the Gd–Gd pairs at 4.36 Å and all at 7.46 Å", "energy_meV_per_magnetic_atom": -0.6}, {"order": "parallel spins", "energy_meV_per_magnetic_atom": 0}]}, "structure": {"cell": {"a": 4.359, "c": 21.055}, "sites": [["Li", "3a", 0, 0, 0], ["Gd", "3b", 0, 0, 0.5], ["Te", "6c", 0, 0, 0.2524]], "relaxed_in": "r²SCAN+rVV10", "starting_structure": "a calculated one, made by putting other elements into a structure from the Materials Project or the Crystallography Open Database and relaxing it with the learned potential PET-OMat"}, "ground_state": {"method": "r²SCAN+rVV10", "program": "dft", "energy_above_hull_meV_per_atom": 0}, "notes_on_the_results": {"notes": ["By their coarse meshes of k-points, the list's energies can be several meV off.", "Spins are opposed in 2/3 of the Gd–Gd pairs at 4.36 Å. The spins form alternating (101) layers, 3.7 Å apart.", "This is the lowest state found from four collinear starts. The list's distances and energies, per Gd, are from rougher runs with fewer k-points, on the structure relaxed from parallel spins. With the full k-points, and relaxed only where that promised a gain, this state lies 1.1 meV per Gd below parallel spins. Relaxing this order promised next to no gain, so its structure is the one to which the parallel start relaxed."]}}